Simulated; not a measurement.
{"material": "amorphous SiO₂/largely crystalline HfO₂ with an oxide layer of 50% Li and 50% Sn, at 3.6×10¹⁴ cations/cm²", "family": "thinner and thicker dipole layers between amorphous silica and largely crystalline hafnia", "design": {"dopant": "Sn", "codopant": "Li", "share": 50, "cations": 4}, "added_cations_1e14_per_cm2": {"Li": 1.81, "Sn": 1.81}, "method": "Learned potentials made this structure. NEP89 quenched the two films, and PET-MAD relaxed them, and then, with every mass set to 25 u, melted the middle of the stack at 5000 K, held it at 3200 K for 4.5 ps, cooled it to 1400 K in 9 ps and then to 100 K, and relaxed it. r²SCAN at 500 eV (PAW, Γ point, dipole correction) then relaxed it for up to 12 steps, towards 0.12 eV/Å. Atoms tagged 0 stayed where the potentials put them, and those tagged 2 moved as one body. The undoped stacks' and crystalline oxides' values were calculated beforehand in the DFT code, with the same PAW files. A threshold shift is the vacuum step of a blank, which is the same stack with a layer of HfO₂, less this stack's. The blank's layer has as many cations as this one. What HSE06 adds to the blank is taken from a blank with eight. No cell was tested for whether bonds still join the silica to the hafnia.", "check_against_measurements": "At this dose the method failed its check. With La, Al and Y, mean shifts from the blank were 0.165 V off, where predicting no shift gives 0.166, though the three came out in the measured order. From the stack with no layer, which wasn't the check's zero, they were 0.05 V off. The measured values were interpolated or scaled from other doses, and the other elements and quantities are unchecked at this one. No measured shift was compared for Li. No measured shift was compared for Sn.", "limits": "There is no silicon channel, gate metal or fixed charge, and the layer was put at the interface by hand. The potentials have no explicit long-range electrostatics. PET-MAD's energies favour large dipoles more than r²SCAN's do, so it probably exaggerates differences between layers. The slab's free faces can set its gap. The melt's height is fixed by an assumed volume for each oxide, which the added thickness mostly repeats.", "note": "This is one small glass. Its step scatters from glass to glass by 0.6 to 1.2 V, depending on the layer, so only the mean of many is a prediction. A state's shares are as the DFT code divides it among the atoms, and another division would give other shares.", "zero_of_the_shifts": "The blank only adds HfO₂ to HfO₂, which should shift nothing, yet its vacuum step lies 0.21 ± 0.05 V from that of the stack with no layer, for an unknown cause. So the zero of these shifts is unsure by about that much, and those from the blank were mostly more negative than the measured ones.", "threshold_shift_of_all_cells_V": {"mean": -0.306, "standard_error": 0.077, "cells": 124, "mean_from_the_stack_with_no_layer": -0.094}, "left_out_of_the_mean_because": "the gap was under 0.2 eV", "r2SCAN": {"vacuum_step_hafnia_less_silica_eV": -0.237, "slab_gap_eV": 0.015, "highest_filled_state_shares": {"O": 0.96, "Si": 0.01, "Hf": 0.02, "Li": 0.0, "Sn": 0.01}, "lowest_empty_state_shares": {"O": 0.95, "Si": 0.01, "Hf": 0.03, "Li": 0.0, "Sn": 0.01}, "threshold_shift_V": -1.033, "largest_force_left_eV_per_angstrom": 0.072, "dopants": {"Li": {"effective_coordination_number": 4.12, "oxygen_bond_angstrom": 2.063, "share_of_its_oxygens_on_Si": 1.0, "share_of_its_oxygens_on_Hf": 0.8}, "Sn": {"effective_coordination_number": 4.25, "oxygen_bond_angstrom": 2.124, "share_of_its_oxygens_on_Si": 0.44, "share_of_its_oxygens_on_Hf": 0.56}}, "Si_O_Si_bridges": 40, "oxygens_on_one_Si": 17, "O_O_bonds": 0}, "structure_from_the_learned_potentials": {"cell_angstrom": [10.5, 10.5, 27.0], "elements": "O O Si Si O O O O O Si O O O Si Si Si O O Si O Si O O Si O Si O Si O O O O O O O Si Si O Si O Si Si Si O O O Si Si O Si O O O O Si O O Si O O O O O O Si O O O O O Si O Hf O O O O Hf Hf Hf O O O O O Hf O Hf O Hf O O O O Hf Hf O O Hf O O O Hf Hf Hf O O O O Hf O O Hf O O Hf Hf O O O O O O O O Hf O Hf O O O O Hf O O O Hf Hf O Hf O O Hf O O Li Sn Sn O Li O O O", "tags": "010111000101001111101011001110110110000000100001010000011011101101010011221212221111212121112222121211121222112221121122122111121112122122211212111111111", "positions_angstrom": [[4.548, 9.423, 6.043], [9.827, 3.454, 9.125], [1.286, 8.733, 8.652], [0.57, 2.465, 9.532], [4.988, 10.321, 11.74], [3.822, 1.921, 10.719], [8.358, 1.677, 8.213], [8.595, 7.397, 7.507], [8.01, 4.345, 7.318], [4.52, 5.45, 9.804], [7.079, 8.586, 5.554], [0.346, 1.349, 10.662], [4.397, 6.359, 8.43], [4.321, 5.8, 6.934], [5.727, 6.093, 12.418], [3.909, 0.989, 12.044], [8.679, 8.628, 9.792], [9.513, 6.853, 12.726], [9.553, 5.71, 11.56], [0.946, 1.65, 8.195], [9.353, 7.364, 9.029], [2.76, 8.645, 7.965], [5.958, 1.422, 9.438], [3.696, 4.589, 16.447], [8.089, 6.135, 5.327], [7.242, 4.876, 5.974], [4.625, 6.892, 13.289], [4.607, 2.363, 9.415], [5.269, 4.533, 12.662], [6.336, 0.711, 5.071], [5.61, 9.329, 14.121], [3.129, 5.549, 10.594], [6.229, 2.314, 7.111], [5.661, 6.133, 10.719], [7.146, 6.302, 13.081], [0.662, 1.818, 6.585], [0.393, 9.435, 5.978], [3.767, 2.085, 8.045], [6.037, 2.273, 5.513], [2.039, 2.406, 6.009], [8.977, 3.139, 7.782], [6.831, 1.205, 8.111], [1.027, 0.027, 11.339], [0.237, 0.528, 5.678], [6.647, 10.227, 7.49], [4.456, 2.57, 5.372], [3.451, 2.866, 6.628], [6.113, 9.471, 12.564], [1.895, 8.942, 5.536], [1.935, 4.56, 11.082], [9.952, 2.892, 6.5], [6.951, 3.549, 5.002], [3.434, 4.455, 6.91], [9.718, 8.455, 5.384], [8.378, 7.651, 5.919], [2.384, 3.881, 12.46], [1.767, 3.467, 9.899], [3.227, 8.516, 6.391], [10.042, 4.476, 14.663], [8.818, 4.372, 12.108], [2.401, 0.376, 12.167], [3.613, 6.975, 6.063], [0.257, 2.413, 13.262], [4.958, 3.941, 9.424], [6.135, 9.835, 5.993], [8.96, 6.132, 10.043], [0.512, 7.299, 8.829], [1.773, 5.812, 14.064], [0.296, 9.447, 7.591], [5.799, 5.492, 6.368], [1.815, 6.635, 15.433], [1.35, 9.487, 10.097], [1.405, 0.182, 20.469], [5.239, 8.936, 19.99], [0.364, 6.985, 16.065], [0.036, 0.186, 21.942], [1.229, 7.181, 18.399], [9.242, 1.932, 21.569], [1.404, 7.182, 20.468], [9.242, 8.93, 21.572], [2.201, 5.337, 16.534], [0.615, 5.422, 11.24], [5.357, 8.786, 16.75], [5.967, 1.847, 15.778], [5.285, 7.185, 21.948], [8.494, 6.029, 14.456], [8.096, 0.182, 21.997], [6.979, 5.448, 17.341], [2.516, 1.932, 20.185], [0.323, 5.458, 17.825], [3.735, 0.91, 17.617], [9.016, 1.33, 14.802], [0.037, 7.185, 21.942], [8.096, 3.683, 21.996], [3.989, 8.931, 21.573], [6.653, 7.182, 20.474], [4.34, 1.774, 13.357], [10.489, 5.438, 19.984], [2.052, 1.855, 17.557], [7.764, 1.932, 20.185], [4.949, 5.624, 16.423], [3.766, 3.386, 17.496], [5.548, 3.196, 14.095], [1.404, 3.682, 20.468], [0.378, 8.875, 17.581], [8.096, 7.181, 21.998], [5.285, 0.184, 21.946], [7.765, 5.433, 20.184], [1.163, 0.203, 18.297], [5.423, 1.885, 17.787], [7.767, 8.932, 20.186], [5.285, 3.684, 21.948], [3.988, 5.432, 21.574], [7.416, 4.277, 14.828], [1.148, 3.644, 18.281], [3.989, 1.931, 21.574], [5.043, 7.626, 15.282], [6.75, 7.071, 18.391], [10.49, 8.937, 19.985], [5.238, 5.437, 19.99], [3.628, 3.947, 14.934], [0.036, 3.684, 21.94], [2.844, 3.683, 21.996], [7.139, 6.858, 15.711], [0.094, 10.033, 12.568], [7.11, 0.449, 14.706], [7.828, 9.737, 15.95], [6.654, 0.181, 20.474], [0.552, 9.794, 15.778], [6.498, 3.663, 18.218], [3.028, 7.666, 15.525], [2.844, 0.182, 21.996], [0.318, 0.593, 14.39], [10.489, 1.937, 19.983], [2.518, 8.933, 20.182], [6.431, 8.224, 11.632], [9.241, 5.432, 21.57], [6.653, 3.683, 20.474], [5.238, 1.938, 19.99], [1.446, 3.75, 14.237], [6.634, 0.328, 18.352], [2.843, 7.182, 21.995], [7.122, 8.993, 17.636], [2.516, 5.433, 20.183], [8.955, 5.282, 17.272], [3.453, 5.391, 13.259], [6.562, 8.235, 9.63], [8.833, 3.095, 13.671], [7.561, 10.138, 12.858], [8.982, 8.808, 12.168], [1.487, 2.045, 15.579], [9.072, 8.463, 17.78], [7.08, 2.188, 13.28]]}, "structure_after_r2SCAN": {"cell_angstrom": [10.5, 10.5, 27.0], "elements": "O O Si Si O O O O O Si O O O Si Si Si O O Si O Si O O Si O Si O Si O O O O O O O Si Si O Si O Si Si Si O O O Si Si O Si O O O O Si O O Si O O O O O O Si O O O O O Si O Hf O O O O Hf Hf Hf O O O O O Hf O Hf O Hf O O O O Hf Hf O O Hf O O O Hf Hf Hf O O O O Hf O O Hf O O Hf Hf O O O O O O O O Hf O Hf O O O O Hf O O O Hf Hf O Hf O O Hf O O Li Sn Sn O Li O O O", "tags": "010111000101001111101011001110110110000000100001010000011011101101010011221212221111212121112222121211121222112221121122122111121112122122211212111111111", "positions_angstrom": [[4.548, 9.423, 6.043], [9.834, 3.479, 9.108], [1.286, 8.733, 8.652], [0.603, 2.53, 9.492], [4.81, 10.18, 11.615], [3.727, 1.845, 10.638], [8.358, 1.677, 8.213], [8.595, 7.397, 7.507], [8.01, 4.345, 7.318], [4.56, 5.456, 9.797], [7.079, 8.586, 5.554], [0.405, 1.435, 10.642], [4.397, 6.359, 8.43], [4.321, 5.8, 6.934], [5.856, 6.341, 12.319], [3.854, 0.955, 11.978], [8.657, 8.604, 9.819], [9.482, 6.841, 12.675], [9.557, 5.691, 11.48], [0.946, 1.65, 8.195], [9.353, 7.368, 9.011], [2.76, 8.645, 7.965], [5.957, 1.426, 9.442], [3.556, 4.751, 16.299], [8.089, 6.135, 5.327], [7.242, 4.876, 5.974], [4.695, 7.019, 13.252], [4.598, 2.347, 9.407], [5.309, 4.752, 12.565], [6.336, 0.711, 5.071], [5.492, 9.475, 14.055], [3.19, 5.624, 10.626], [6.229, 2.314, 7.111], [5.768, 6.183, 10.599], [7.305, 6.219, 13.031], [0.662, 1.818, 6.585], [0.393, 9.435, 5.978], [3.767, 2.085, 8.045], [6.037, 2.273, 5.513], [2.039, 2.406, 6.009], [8.977, 3.139, 7.782], [6.831, 1.205, 8.111], [1.004, 0.076, 11.289], [0.237, 0.528, 5.678], [6.647, 10.227, 7.49], [4.456, 2.57, 5.372], [3.451, 2.866, 6.628], [5.971, 9.47, 12.506], [1.895, 8.942, 5.536], [1.959, 4.62, 11.008], [9.952, 2.892, 6.5], [6.951, 3.549, 5.002], [3.434, 4.455, 6.91], [9.718, 8.455, 5.384], [8.378, 7.651, 5.919], [2.416, 3.878, 12.353], [1.794, 3.573, 9.789], [3.227, 8.516, 6.391], [10.013, 4.548, 14.6], [8.878, 4.298, 11.896], [2.322, 0.42, 12.234], [3.613, 6.975, 6.063], [0.234, 2.54, 13.145], [4.948, 3.926, 9.474], [6.135, 9.835, 5.993], [8.954, 6.122, 9.989], [0.512, 7.299, 8.829], [1.747, 5.917, 13.796], [0.296, 9.447, 7.591], [5.799, 5.492, 6.368], [1.646, 6.746, 15.153], [1.352, 9.518, 10.084], [1.202, 0.372, 20.243], [5.037, 9.127, 19.763], [0.119, 7.008, 15.684], [-0.166, 0.376, 21.715], [1.019, 7.338, 18.127], [9.039, 2.122, 21.343], [1.201, 7.373, 20.241], [9.039, 9.121, 21.345], [2.019, 5.443, 16.271], [0.646, 5.498, 11.198], [5.178, 9.0, 16.633], [5.907, 1.999, 15.595], [5.082, 7.376, 21.722], [8.568, 6.15, 14.618], [7.894, 0.372, 21.771], [6.779, 5.63, 17.197], [2.314, 2.122, 19.959], [0.152, 5.605, 17.568], [3.618, 1.073, 17.384], [8.968, 1.376, 14.63], [-0.165, 7.375, 21.716], [7.894, 3.873, 21.77], [3.786, 9.121, 21.346], [6.451, 7.373, 20.248], [4.436, 1.787, 13.205], [10.287, 5.628, 19.758], [1.959, 2.051, 17.392], [7.562, 2.123, 19.959], [4.755, 5.84, 16.361], [3.601, 3.578, 17.379], [5.506, 3.35, 13.921], [1.202, 3.873, 20.242], [0.341, 9.123, 17.372], [7.893, 7.372, 21.772], [5.082, 0.374, 21.72], [7.563, 5.624, 19.958], [1.032, 0.401, 18.1], [5.293, 2.057, 17.559], [7.565, 9.122, 19.959], [5.083, 3.874, 21.722], [3.786, 5.622, 21.348], [7.373, 4.387, 14.77], [0.954, 3.831, 18.069], [3.787, 2.121, 21.348], [4.86, 7.781, 15.208], [6.649, 7.29, 18.201], [10.287, 9.127, 19.759], [5.036, 5.627, 19.764], [3.617, 4.073, 14.806], [-0.166, 3.874, 21.714], [2.641, 3.873, 21.77], [6.943, 6.989, 15.556], [-0.012, 10.099, 12.456], [7.02, 0.612, 14.488], [7.665, 9.812, 15.723], [6.451, 0.372, 20.248], [0.56, 9.859, 15.546], [6.344, 3.837, 18.028], [2.816, 7.806, 15.362], [2.642, 0.372, 21.77], [0.302, 0.716, 14.212], [10.287, 2.127, 19.757], [2.315, 9.123, 19.955], [6.373, 8.095, 11.745], [9.038, 5.622, 21.344], [6.45, 3.873, 20.248], [5.035, 2.128, 19.764], [1.439, 3.855, 14.102], [6.491, 0.526, 18.144], [2.641, 7.372, 21.769], [6.955, 9.193, 17.459], [2.314, 5.623, 19.957], [8.775, 5.548, 16.92], [3.479, 5.569, 13.013], [6.54, 8.234, 9.64], [8.802, 3.223, 13.567], [7.39, 10.232, 12.635], [8.932, 8.965, 11.965], [1.449, 2.165, 15.425], [8.987, 8.862, 17.527], [7.066, 2.334, 13.134]]}, "run_times": ["melt and quench of 2 cells with the learned potential PET-MAD, 64 runs (153 atoms): 2,410 to 6,810 s each on 4 vCPUs (AMD EPYC, Intel Xeon).", "r²SCAN relaxation, 128 runs (153 atoms): 100 to 807 s each on 16 vCPUs (AMD EPYC, Intel Xeon).", "HSE06 single point, 4 runs (153 atoms): 536 to 932 s each on 16 vCPUs (AMD EPYC, Intel Xeon)."]}